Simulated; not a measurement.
{"formula": "Ba2Cu2Cd2S5", "space_group": "C2/m", "property": "point defect", "of": {"defect": "Cu on Cd's site"}, "method": {"name": "r²SCAN supercell at one k-point, searched from several starting structures in PBEsol, corrected for its size, and set against HSE06's band edges", "program": "VASP 6.6.1, with our DFT code for the band edges and the permittivity, and pydefect 0.10.1 for the correction"}, "notes": ["Charges from +1 to −3 were calculated, in a supercell of 55 atoms whose images lie 10.1 Å apart. There, at one mean-value k-point, away from Γ, VASP relaxed 16 defect structures with PBEsol, and then, with r²SCAN, the best at each charge that the defect held. A relaxation stops, often at its first step in the second functional, once it is predicted to gain under 4 meV more in the first or 8 meV in the second, and that gain is counted. One that runs out of steps may have up to 50 meV left. The size correction (after Kumagai and Oba) uses a static permittivity of 11.6 to 19.9 by axis.", "Only the nearest neighbours are listed, so longer bonds may be left out.", "The remaining notes are on the crystal's structure and ground state.", "r²SCAN puts Cu's and Ag's filled d levels too high, so such a compound's gap is typically 0.6 to 1.1 eV too narrow, and can close."], "caution": "Some of these results are doubtful; see the notes after them.", "structure": {"cell": {"a": 14.717, "b": 4.102, "c": 9.204, "beta": 113.58}, "sites": [["Ba", "4i", 0.3298, 0, 0.8038], ["Cu", "4i", 0.3759, 0, 0.4533], ["Cd", "4i", 0.0503, 0, 0.7572], ["S", "2a", 0, 0, 0], ["S", "4i", 0.1285, 0, 0.4409], ["S", "4i", 0.3369, 0, 0.1852]], "relaxed_in": "r²SCAN", "starting_structure": "a calculated one from the Open Quantum Materials Database"}, "values": {"stable_charges": null, "transition_levels": null, "formation_energy_with_fermi_level_at_valence_band_top_eV": null, "formation_energy_with_fermi_level_in_mid_gap_eV": null}, "ground_state": {"method": "r²SCAN", "program": "our DFT code", "energy_above_hull_meV_per_atom": 9, "magnetic_order": "none"}, "notes_on_the_results": {"notes": ["The band edges are HSE06's, by our DFT code, 2.2 eV apart. Aligned by the mean electrostatic potential, HSE06's valence-band top lies 0.61 eV below r²SCAN's, and its conduction-band bottom 0.09 eV above r²SCAN's, whose gap is 1.49 eV with the supercell's settings. Unless it is said below, a deep level stays put while those edges move, so its depth changes by that edge's shift.", "The defect's levels aren't settled, since at a charge of −3 the whole cell rearranged. Started from the same rearrangement, the perfect supercell gains nothing that matters in PBEsol, so the rearrangement is the defect's own, and reaches too far for this cell.", "The study goes on without counting those runs of the defect, so none of the numbers below is settled. That leaves no calculated state at a charge of −3, though one there may be stable. It may lie far lower, so any formation energy below may be far too high, and any charge beyond those that were calculated is a guess. As the Fermi level rises through the gap, the defect's charge goes from 0 to −1. (0/−1) lies 0.75 eV above the valence-band top and 1.45 eV below the conduction-band bottom.", "At a charge of −1, it has 4 S at 2.37 to 2.47 Å, where Cd had 4 S at 2.53 to 2.62 Å. At a charge of 0, with one unpaired electron, it has 4 S at 2.34 to 2.42 Å, where Cd had 4 S at 2.53 to 2.62 Å.", "Formation energy, not settled: −0.04 eV with the Fermi level in mid-gap (0.31 eV at the valence-band top and −1.13 eV at the conduction-band bottom), under the conditions of growth that favour the defect most, with chemical potentials, counted from the elements at 0 K, of 0.00 eV for Cu and −0.89 eV for Cd, in equilibrium with elemental Cu, solid CdS from the Materials Project, solid Ba₂CdS₃ from the Materials Project and solid BaCu₃S₃ from Alexandria. Where the energy is below zero, the defect would form until it had moved the Fermi level. These energies put the crystal 9 meV per atom above its competing phases of other formulas, which is within the functional's error, so it is taken as level with them, which narrows the chemical potentials' range or fixes them.", "At a charge of 0 the defect can capture an electron from the conduction-band bottom, which frees 1.45 eV. Its luminescence isn't settled, since its levels aren't, so these numbers are only for information. The atoms then move, by 2.0 amu^½ Å in mass-weighted distance, and give 0.22 eV to phonons, so the emission peaks at 1.23 eV. Of that relaxation, 0.14 eV is the correction for the cell's size, mostly for the ions' polarisation beyond it. The motion and its forces are only those within the cell. They relax too little within the cell for the phonons' energy to be told from noise, but by a classical estimate the band is 0.25 eV wide at half its height at 300 K. As it came, that energy is 23 meV, for a Huang–Rhys factor of 9.3, which is only for information. The two states' parabolas cross 1.7 eV up, which is the classical barrier to capture without light. Any error in HSE06's gap passes into these energies.", "At a charge of −3 at least one starting structure didn't settle, or rearranged the whole cell, and is left out. Where Cu has a partly filled d or f shell, its levels are less sure, since r²SCAN misplaces such a shell.", "These further numbers aren't settled. A state at a charge of −3 isn't counted, since the whole cell rearranged. If it is counted, then by r²SCAN's own states, at +1, 0, −1 and −3, (−1/−3) lies 0.08 eV below the conduction-band bottom."], "on_the_method": {"known_error": "This sort of defect wasn't checked systematically, but donors' levels deeper than 0.1 eV were 0.4 eV from measured ones on average, and anion vacancies' 0.6 eV; formation energies were 0.5 eV off for Schottky and Frenkel pairs, nearly all in halides, and a like calculation of neutral oxygen vacancies was 0.8 eV off."}}, "run_times": {"this_property": ["Our DFT code, r²SCAN single point (11 atoms, 36 k-points): 12 s on 4 vCPUs (Intel Xeon).", "Our DFT code, HSE06 single point with band energies (11 atoms, 60 k-points, bands at 5 k-points): 3.1 min on 16 vCPUs (Intel Xeon).", "Our DFT code, r²SCAN single point with band energies (11 atoms, 108 k-points, bands at 4 k-points): 21 s on 4 vCPUs (Intel Xeon).", "Our DFT code, r²SCAN DFPT Γ-point phonons, permittivity and Born charges with their ground state (11 atoms, 108 k-points, further k-points of its own for the field's response): 80 s on 16 vCPUs (AMD EPYC).", "pydefect, finite-size charge corrections, 27 runs: 2 to 5 s each on 4 vCPUs, summing to 66 s.", "Its runs, timed or not, include those on the perfect crystal, and any on an element, but not those behind its hull of competing phases."]}}